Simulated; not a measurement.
{"formula": "SrTh(BO3)2", "space_group": "R-3", "property": "spin–orbit splittings at the band edges", "method": {"name": "r²SCAN with spin–orbit coupling", "program": "dft", "known_error": "In our tests on 11 semiconductors with no atom heavier than tellurium, r²SCAN's split-off energies were typically 5% under the measured ones (in Carrier and Wei, arXiv:cond-mat/0403409), while its gaps are usually too narrow, and its spin splittings have had only one test against measurement (Sakano et al., arXiv:1205.3005)."}, "notes": ["The bands, and so the gap, were made self-consistent with spin–orbit coupling, with no atom moved.", "The crystal has an inversion, which with time reversal keeps every level twofold, so no band's spins are split.", "The remaining notes are on the crystal's structure and ground state.", "The gap in r²SCAN is typically 20 to 30% too narrow, by our tests."], "structure": {"cell": {"a": 5.177, "c": 17.907}, "sites": [["Sr", "3a", 0, 0, 0], ["Th", "3b", 0, 0, 0.5], ["B", "6c", 0, 0, 0.246], ["O", "18f", 0.0224, 0.2768, 0.2457]], "relaxed_in": "r²SCAN", "starting_structure": "a calculated one from the Alexandria database"}, "values": {"r²SCAN_gap_without_the_coupling_eV": 5.33, "r²SCAN_gap_with_the_coupling_eV": 5.29, "valence_top_at": "Γ", "conduction_bottom_at": "Γ", "valence_spin_splitting_meV": 0, "valence_spin_splitting_coefficient_α_eV_Å": 0, "conduction_spin_splitting_meV": 0, "conduction_spin_splitting_coefficient_α_eV_Å": 0}, "ground_state": {"method": "r²SCAN", "program": "dft", "energy_above_hull_meV_per_atom": 56, "magnetic_order": "none"}, "notes_on_the_results": {"notes": ["Without the coupling, neither edge is a threefold level that lies clear of the other bands, so no split-off energy is given."]}, "run_times": {"this_property": ["r²SCAN+SOC single point with band energies (10 atoms, 81 k-points, with a search for the band edges over many further k-points): 8 s on 16 vCPUs (Intel Xeon)."]}}